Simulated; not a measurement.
{"formula": "Lu2WO6", "space_group": "P2/c", "property": "point defect", "of": {"defect": "O vacancy", "site": ["O", "4g", 0.3476, 0.0332, 0.0696]}, "method": {"name": "DD-RSH-CAM supercell at one k-point, with the atoms held where r²SCAN left them after a search in PBEsol, and corrected for its size", "program": "VASP 6.6.1, with our DFT code for the band gap and the permittivities, and pydefect 0.10.1 for the correction", "known_error": "Seven anion vacancies' levels were 0.2 eV from measured ones on average."}, "notes": ["The remaining notes are on the crystal's structure and ground state.", "In a wide-gap oxide of Ti, V, Nb, Ta, Mo or W, the gap in r²SCAN is typically 0 to 15% below the measured edge of absorption, by our tests.", "With spin–orbit coupling a gap in r²SCAN is usually too narrow, so it needn't be nearer the real one than the gap without."], "caution": "Some of these results are doubtful; see the notes after them.", "structure": {"cell": {"a": 7.536, "b": 5.258, "c": 11.195, "beta": 104.74}, "sites": [["Lu", "2e", 0, 0.1833, 0.25], ["Lu", "2f", 0.5, 0.2395, 0.25], ["Lu", "4g", 0.2963, 0.3167, 0.9213], ["W", "4g", 0.2213, 0.2438, 0.6132], ["O", "4g", 0.012, 0.142, 0.8863], ["O", "4g", 0.1326, 0.3466, 0.4499], ["O", "4g", 0.2105, 0.4827, 0.2291], ["O", "4g", 0.2894, 0.036, 0.7744], ["O", "4g", 0.3476, 0.0332, 0.0696], ["O", "4g", 0.4396, 0.4588, 0.604]], "relaxed_in": "r²SCAN", "starting_structure": "a measured one from the Crystallography Open Database"}, "values": {"host_band_gap_eV": 5.84, "stable_charges": [2, 1, 0], "further_charges_may_be_stable": true, "transition_levels": [{"charges": "+2/+1", "above_valence_band_eV": 4.24, "below_conduction_band_eV": 1.6}, {"charges": "+1/0", "above_valence_band_eV": 4.55, "below_conduction_band_eV": 1.29}]}, "ground_state": {"method": "r²SCAN", "program": "our DFT code", "energy_above_hull_meV_per_atom": 0, "magnetic_order": "none"}, "notes_on_the_results": {"notes": ["Charges from +2 to 0 were calculated, in a supercell of 72 atoms whose images lie 9.2 Å apart. There, at one mean-value k-point, away from Γ, VASP relaxed nine defect structures with PBEsol, and then, with r²SCAN, the best at each charge that the defect held. A relaxation stops, often at its first step in the second functional, once it is predicted to gain under 4 meV more in the first or 8 meV in the second, and that gain is counted. One that runs out of steps may have up to 50 meV left. The size correction (after Kumagai and Oba) uses a static permittivity of 16 to 29 by axis. Of three sites it is on the one that is lowest at a charge of +2, by 0.23 and 0.27 eV in PBEsol. Its other charges were started only there, and on another site its levels may differ. Of the six sites that O has, only three were calculated.", "VASP then ran DD-RSH-CAM on three of the defect's structures and on the perfect cell, with the atoms held. Those are the states that were stable in r²SCAN or might become so, and the hybrid hasn't tested any other charge. The valence-band top is the perfect cell's highest level, moved by r²SCAN's step from its k-point to the true top, and the gap of 5.8 eV is DD-RSH-CAM's by our DFT code. These values leave out spin–orbit coupling, which narrows the ground state's gap by 0.16 eV. DD-RSH-CAM's share of exact exchange falls from 100% at short range to 22% at long range, which is the inverse of the crystal's electronic permittivity, and is half way between at 0.3 Å. Where a band edge is made of d levels whose shell isn't full, DD-RSH-CAM's gap can be far too wide: by 1 to 3 eV in the monoxides from MnO to NiO (Liu et al., 2020, J. Phys.: Condens. Matter 32, 015502). In our tests it is 0.7 eV too wide in TiO₂, whose shell is empty, and in LiCoO₂, whose cobalt has no moment, it is 6.5 eV where HSE06 gives 4.2.", "As the Fermi level rises through the gap, the defect's charge goes from +2 to +1, then 0. (+2/+1) lies 4.24 eV above the valence-band top and 1.60 eV below the conduction-band bottom. (+1/0) lies 4.55 eV above the valence-band top and 1.29 eV below the conduction-band bottom. No negative state was found to be stable in the gap.", "Counting from the valence-band top, the study from r²SCAN's energies, in HSE06's gap of 4.7 eV, has (+2/+1) at 3.55 eV; (+1/0) at 3.73 eV. That puts (+2/+1) 1.17 eV and (+1/0) 0.99 eV below HSE06's conduction-band bottom.", "At a charge of +2, one O atom nearby moves 2.0 Å, into the empty site (so that the vacancy is then on that atom's site), and then has 1 W at 1.80 Å and 1 Lu at 2.28 Å. At a charge of +1, with one unpaired electron and 80% of the atoms' spin on one W, its nearest W (at first 1.87 Å away) moves about 0.2 Å outwards, and its nearest Lu (at first 2.19 Å away) moves about 0.1 Å outwards. At a charge of 0, its nearest W (at first 1.87 Å away) moves about 0.05 Å outwards, and its nearest Lu (at first 2.19 Å away) moves by under 0.05 Å on average.", "At a charge of +1, DD-RSH-CAM leaves a force of 0.9 eV/Å, net of any in the perfect cell, on an atom, so that state might gain up to some tenths of an eV by relaxing.", "No run was made at a negative charge, since the search stops where PBEsol shows no level of the defect's own for more electrons, so such a state isn't ruled out.", "At a charge of +2 the vacancy has moved from the site that is named to a neighbouring one, which may be of another kind. Only the nearest neighbours are listed, so longer bonds may be left out.", "The remaining notes are on the crystal's structure and ground state.", "Learned potentials relaxed some other structures of this formula and put them higher, and DFT didn't calculate them, so one may still be lower.", "The ground state's band edges weren't searched for again with spin–orbit coupling, so its gap with that may be too wide."]}, "run_times": {"this_property": ["Our DFT code, r²SCAN DFPT permittivity and Born charges with their ground state (36 atoms, 24 k-points, further k-points of its own for the field's response): 97 s on 4 vCPUs (AMD EPYC 9R45).", "Our DFT code, RPA@r²SCAN dielectric matrix at one q-point with its ground state (36 atoms, 2 k-points, 1,790 empty bands, 150 eV screening cutoff): 3.6 min on 16 vCPUs (Intel Xeon).", "Our DFT code, DD-RSH-CAM single point (36 atoms, 12 k-points): 2.6 min on 16 vCPUs (AMD EPYC).", "Our DFT code, DD-RSH-CAM's screened stand-in single point with band energies (36 atoms, 12 k-points, bands at 3 k-points): 4.3 min on 16 vCPUs (AMD EPYC).", "Our DFT code, r²SCAN single point (36 atoms, 24 k-points): 49 s on 4 vCPUs (Intel Xeon Platinum 8488C).", "Our DFT code, HSE06 single point with band energies (36 atoms, 12 k-points, bands at 3 k-points): 3.9 min on 16 vCPUs (AMD EPYC).", "Our DFT code, r²SCAN single point with band energies (36 atoms, 50 k-points, bands at 4 k-points): 32 s on 4 vCPUs (Intel Xeon 6975P-C).", "Our DFT code, r²SCAN DFPT Γ-point phonons, permittivity and Born charges with their ground state (36 atoms, 24 k-points, further k-points of its own for the field's response): 1.8 min on 16 vCPUs (AMD EPYC).", "pydefect, finite-size charge corrections, 10 runs: 2 to 3 s each on 4 vCPUs (AMD EPYC), summing to 27 s.", "Its runs, timed or not, include those on the perfect crystal, and the semilocal search for the defect's structures."]}}